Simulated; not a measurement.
{"formula": "Te", "space_group": "P3_121", "property": "point defect", "of": {"defect": "F on Te's site"}, "method": {"name": "r²SCAN+rVV10 supercell at one k-point, searched from several starting structures in PBEsol, corrected for its size, and set against HSE06's band edges, with the energies of the states that are stable or nearly so from a larger supercell of 117 atoms", "program": "VASP 6.6.1, with our DFT code for the band edges and the permittivity, and pydefect 0.10.1 for the correction", "known_error": "Twenty donors' levels were 0.15 eV from measured ones on average, but the seven deeper than 0.1 eV were 0.4 off and the worst 1.4; formation energies were 0.5 eV off for Schottky and Frenkel pairs, nearly all in halides, and a like calculation of neutral oxygen vacancies was 0.8 eV off; those tests had no larger supercell."}, "notes": ["Charges from +1 to −1 were calculated, in a supercell of 54 atoms whose images lie 13.4 Å apart. There, at one mean-value k-point, away from Γ, VASP relaxed twelve defect structures with PBEsol, and then, with r²SCAN+rVV10, the best at each charge that the defect held. A relaxation stops, often at its first step in the second functional, once it is predicted to gain under 4 meV more in the first or 8 meV in the second, and that gain is counted. One that runs out of steps may have up to 50 meV left. The size correction (after Kumagai and Oba) uses a static permittivity of 38 to 54 by axis. Across a direct gap of only 0.34 eV that permittivity may be too large, and so the correction too small.", "F₂ is taken as no richer than at 1000 K and 1 bar, and all else is at 0 K.", "The remaining notes are on the crystal's structure and ground state.", "The ground state's two gaps alone don't show whether spin–orbit coupling has inverted the bands.", "With spin–orbit coupling a gap in r²SCAN+rVV10 is usually too narrow, unless the bands are inverted, so it needn't be nearer the real one than the gap without."], "caution": "Some of these results are doubtful; see the notes after them.", "values": {"host_band_gap_eV": 0.6, "stable_charges": [1, 0, -1], "transition_levels": [{"charges": "+1/0", "above_valence_band_eV": 0.14, "below_conduction_band_eV": 0.47}, {"charges": "0/-1", "above_valence_band_eV": 0.2, "below_conduction_band_eV": 0.4}], "formation_energy_with_fermi_level_at_valence_band_top_eV": {"+1": 1.06, "0": 1.19, "-1": 1.39}, "formation_energy_with_fermi_level_in_mid_gap_eV": 1.09, "growth_for_these_energies": {"favours_the_defect": "most", "chemical_potentials_from_elements_at_0_K_eV": {"F": -2.84, "Te": 0.0}, "in_equilibrium_with": ["solid TeF₄ from the Materials Project"]}, "unpaired_electrons": {"+1": 0, "0": 1, "-1": 0}, "capture_of_a_carrier": {"charge_before": 0, "captures": "electron", "zero_phonon_line_eV": 0.4, "relaxation_energy_eV": 0.18, "mean_phonon_energy_meV": 10, "huang_rhys_factor": 17.5, "classical_barrier_to_nonradiative_capture_eV": 0.07, "emission_peak_if_radiative_eV": null, "emission_width_at_300_K_eV": null}}, "structure": {"cell": {"a": 4.466, "c": 5.949}, "sites": [["Te", "3a", 0.2649, 0, "1/3"]], "relaxed_in": "r²SCAN+rVV10", "starting_structure": "a measured one from the Crystallography Open Database"}, "ground_state": {"method": "r²SCAN+rVV10", "program": "our DFT code", "energy_above_hull_meV_per_atom": 0, "magnetic_order": "none"}, "notes_on_the_results": {"notes": ["Aligned by the mean electrostatic potential, HSE06's valence-band top lies 0.18 eV below r²SCAN+rVV10's, and its conduction-band bottom 0.15 eV above r²SCAN+rVV10's, whose gap is 0.28 eV with the supercell's settings. These values leave out spin–orbit coupling, which narrows the ground state's gap by 0.18 eV. Unless it is said below, a deep level stays put while those edges move, so its depth changes by that edge's shift.", "With r²SCAN+rVV10, VASP also relaxed the states that are stable or nearly so in a larger supercell, of 117 atoms whose images lie 17.2 Å apart, and corrected them likewise. That changed their energies by −0.12 eV at +1, −0.13 eV at 0 and −0.14 eV at −1. The results include those changes, while the structures, the relaxation that follows a capture and any other state's energy are the first cell's. Counting from the valence-band top, the first cell alone gave (+1/0) at 0.14 eV; (0/−1) at 0.21 eV. A still larger cell might move the formation energy by up to as much again, either way.", "At a charge of +1, it has 1 Te at 2.00 Å, where Te had 2 Te at 2.85 Å, and lies 1.1 Å off the site. At a charge of 0, with one unpaired electron and 59% of the atoms' spin on two Te, it has 1 Te at 2.00 Å, where Te had 2 Te at 2.85 Å, and lies 1.1 Å off the site. At a charge of −1, it has 1 Te at 2.00 Å, where Te had 2 Te at 2.85 Å, and lies 1.1 Å off the site.", "At a charge of 0 the defect can capture an electron from the conduction-band bottom, which frees 0.40 eV. The atoms then move, by 5.0 amu^½ Å in mass-weighted distance, and give 0.18 eV to phonons, so the emission peaks at 0.22 eV. Of that relaxation, 0.02 eV is the correction for the cell's size, mostly for the ions' polarisation beyond it. The motion and its forces are only those within the cell. By the forces that set off that motion, the phonons' mean energy is 10 meV, and so the Huang–Rhys factor is 18. That makes the band 0.10 eV wide at half its height in the cold, and 0.23 eV at 300 K. The two states' parabolas cross 0.07 eV up, which is the classical barrier to capture without light. Any error in HSE06's gap passes into these energies. Stiff modes rule the phonons' mean energy, so the Huang–Rhys factor is a lower bound. By these energies so much of what the capture frees goes to phonons that it would hardly give light, so its peak and width are only for information. In our tests in GaN, this method's emission peaks were 0.15 to 0.9 eV too low.", "The level (+1/0) lies inside r²SCAN's own valence band, and would leave the gap if it moved with that edge to HSE06's. The charge 0 is stable by only 0.03 eV, which is within this method's error, so it may not be stable at all. Only the nearest neighbours are listed, so longer bonds may be left out.", "The remaining notes are on the crystal's structure and ground state.", "Learned potentials relaxed some other structures of this formula and put them higher, and DFT didn't calculate them, so one may still be lower.", "In r²SCAN+rVV10, a gap as narrow as this crystal's is often half the real one, or less."]}, "run_times": {"this_property": ["Our DFT code, r²SCAN single point, 2 runs (3 atoms): 4 s (100 k-points) and 4 s (525 k-points) on 4 vCPUs.", "Our DFT code, r²SCAN single point with band energies, 5 runs (3 atoms): from 6 s (288 k-points, bands at 14 k-points) to 12 s (288 k-points, bands at 132 k-points) on 4 vCPUs, summing to 43 s.", "Our DFT code, HSE06 single point with band energies (3 atoms, 144 k-points, bands at 3 k-points): 27 s on 16 vCPUs (AMD EPYC).", "Our DFT code, r²SCAN DFPT Γ-point phonons, permittivity and Born charges with their ground state (3 atoms, 525 k-points, 972-point k-mesh for the density and further k-points of its own for the field's response): 2.9 min on 4 vCPUs (Intel Xeon Platinum 8259CL).", "pydefect, finite-size charge corrections, 15 runs: 2 to 3 s each on 4 vCPUs, summing to 31 s.", "Its runs, timed or not, include those on the perfect crystal, and any on an element, but not those behind its hull of competing phases."]}}